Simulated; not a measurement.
{"formula": "C14H15FO3S", "space_group": "P-1", "property": "band gap", "method": {"name": "HSE06, without phonons or spin–orbit coupling, but for the values that name the coupling", "program": "dft", "known_error": "In our tests on crystals of molecules or rare-gas atoms, HSE06's gap was 2 to 4.6 eV narrower than our G₀W₀'s and 3.8 narrower than one measured band gap, though 0.3 above one edge of absorption."}, "notes": ["Coordinates of k are in the reciprocal axes of the conventional cell."], "structure": {"cell": {"a": 8.215, "b": 9.19, "c": 9.514, "alpha": 91.39, "beta": 91.51, "gamma": 114.31}, "sites": [["C", "2i", 0.0211, 0.1006, 0.1914], ["C", "2i", 0.0105, 0.0652, 0.826], ["C", "2i", 0.0389, 0.6557, 0.1344], ["C", "2i", 0.1282, 0.3453, 0.8416], ["C", "2i", 0.1561, 0.9351, 0.1462], ["C", "2i", 0.1337, 0.814, 0.5805], ["C", "2i", 0.1601, 0.2105, 0.8207], ["C", "2i", 0.1892, 0.7997, 0.1268], ["C", "2i", 0.1988, 0.1856, 0.1712], ["C", "2i", 0.2268, 0.9823, 0.529], ["C", "2i", 0.2283, 0.7091, 0.5378], ["C", "2i", 0.3094, 0.359, 0.1775], ["C", "2i", 0.3715, 0.8102, 0.0983], ["C", "2i", 0.3902, 0.4215, 0.3228], ["H", "2i", -0.0059, 0.76, 0.5415], ["H", "2i", 0.0481, 0.5419, 0.1218], ["H", "2i", 0.1578, 0.0569, 0.5581], ["H", "2i", 0.1594, 0.5872, 0.5731], ["H", "2i", 0.2281, 0.4222, 0.146], ["H", "2i", 0.2319, 0.9795, 0.4143], ["H", "2i", 0.2342, 0.7047, 0.4232], ["H", "2i", 0.2924, 0.2182, 0.8012], ["H", "2i", 0.3641, 0.0392, 0.5726], ["H", "2i", 0.4062, 0.8459, -0.0094], ["H", "2i", 0.3653, 0.7584, 0.582], ["H", "2i", 0.3783, 0.6955, 0.1118], ["H", "2i", 0.4192, 0.3906, 0.1054], ["H", "2i", 0.4733, 0.8997, 0.1682], ["H", "2i", 0.4728, 0.3882, 0.5677], ["O", "2i", 0.2839, 0.0889, 0.1439], ["O", "2i", 0.3798, 0.3323, 0.4193], ["O", "2i", 0.4698, 0.5774, 0.3342], ["S", "2i", 0.1282, 0.8131, 0.7743], ["F", "2i", 0.2684, 0.491, 0.8405]], "relaxed_in": "r²SCAN+rVV10", "starting_structure": "a measured one from the Crystallography Open Database"}, "values": {"band_gap_eV": 4.36, "gap_type": "indirect", "valence_top_at": "zone-boundary point k = (0, 0.5, 0)", "conduction_bottom_at": "zone-boundary point k = (0.5, 0, −0.5)", "least_direct_gap_eV": 4.4, "least_direct_gap_at": "zone-boundary point k = (0, 0.5, 0)", "band_gap_with_spin_orbit_eV": 4.36}, "ground_state": {"method": "r²SCAN+rVV10", "program": "dft", "energy_above_hull_meV_per_atom": 172, "band_gap_eV": 3.63, "magnetic_order": "none"}, "notes_on_the_results": {"notes": ["Spin–orbit coupling doesn't change the gap in r²SCAN on this structure, and so is taken not to change HSE06's.", "The remaining notes are on the crystal's structure and ground state.", "Its volume ends 6% smaller than in the measured structure from which it began. The calculation leaves out thermal and zero-point expansion."]}, "run_times": {"this_property": ["HSE06 single point with band energies (68 atoms, 8 k-points, bands at 5 k-points): 33 s on 32 vCPUs (Intel Xeon).", "r²SCAN single point, 2 runs (68 atoms): 8 s (3×3×3 k-mesh) and 16 s (60 k-points) on 16 vCPUs (AMD EPYC).", "r²SCAN single point with band energies, 2 runs (68 atoms, 3×3×3 k-mesh): 22 s (bands at 59 k-points) and 28 s (bands at 108 k-points) on 16 vCPUs (AMD EPYC).", "r²SCAN+SOC single point with band energies (68 atoms, 3×3×3 k-mesh, with a search for the band edges over many further k-points): 35 s on 16 vCPUs (AMD EPYC).", "Together these used 47 vCPU-minutes.", "Of these, the runs added for a study of the band edges with spin–orbit coupling (methods run: r²SCAN, r²SCAN+SOC) used 29 vCPU-minutes.", "A calculation may also rest on runs that weren't added for it."]}}